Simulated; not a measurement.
{"property": "binding of a point defect to a dislocation", "host": "Si", "host_structure": "diamond-cubic", "dislocation": "Frank partial of vacancy type", "burgers_vector": "1/3⟨111⟩, 3.14 Å long", "line": "⟨110⟩", "fault_plane": "{111}", "form": "5/7 ring, with every atom fourfold (rings as seen along the line), which in r²SCAN lies 0.07 eV/Å above the lowest form found", "defect": "interstitial As", "series": ["Interstitials at the Frank partial of vacancy type in Si, by defect", "Interstitial As at the dislocations of Si, by dislocation", "Interstitial As at the Frank partial of vacancy type in diamond-cubic elements, by host"], "definition": "The defect's energy in the perfect crystal less that at its best place found at the core, each over the same cell without it, so that a positive value means attraction. The defect is defined by the atoms added and removed, and may take any shape. The main value has the Fermi level at the middle of each method's own gap, and on each side the charge that HSE06 makes stable there, among those found. The cores' own bands keep their filling.", "cell": "A periodic cell of 616 atoms, 15.4 Å long along the line, has two straight dislocations of opposite sign, joined by a ribbon of intrinsic stacking fault. Each lies 16 Å from the nearest other, and the cell was strained to cancel its mean stress, except along the line. One dislocation takes the defect.", "method": "Plane-wave PAW DFT in our DFT code, at 0 K, with no vibrations or spin–orbit coupling. Every run has a cutoff of 330 eV (the middle of its fade, and below the program's default for many elements) and Gaussian smearing of 0.01 eV. r²SCAN relaxed the structures, at its own lattice. The values in HSE06 and a dielectric-dependent r²SCAN hybrid (8.5% exact exchange, which is 1/ε∞ in r²SCAN) are single points on those. Each supercell's energy follows our DFT code's search for lower electronic states, magnetic ones included. The reference is a perfect supercell of 576 atoms with the same length along the line. Forces are under 0.02 eV/Å, at the k-point (¼, ¼, ¼). Charged cells have Kumagai and Oba's correction, with r²SCAN's static permittivity (a mean of 11.7), and the two cells are aligned by the potential at the atoms farthest from the cores. A charge counts only where our own test finds its carriers bound to the defect, and not spread through the cell or along a core. A carrier that only a hybrid's own relaxation would trap is missed.", "search": "At the core the learned potential PET-MAD made 96 relaxations, from unlike hollows and other places and from random leaps. At each charge of the main search another learned potential relaxed 76 starts. In 88 more in all, the interstitial had changed places with a near atom. DFT relaxed 21 structures: the lowest of those, and at other charges its own lowest. The perfect crystal was searched likewise, with 28 in DFT.", "known_errors": "This kind of calculation missed its small check against measurements. In Si, r²SCAN binds neutral O 44% and neutral B 90% more strongly than measured, and neutral Au 53% more weakly, though measurements average over sites. A weaker check of sites, mostly against images of nitride alloys, passed with 9 of 10: in eight cases in GaN, AlN and diamond (four from one experiment) r²SCAN puts the solute on the observed side of the core, as its size alone would, and in GaN it picks the dislocation that gathers more Al, but not the one that gathers more Mg. Binding energies in other hosts, and the charge levels, are unchecked. In 15 repeats, a cell with 1.8 times the atoms changed r²SCAN's binding by 0.025 eV (3%) on average, and by up to 0.08 eV (20%) for a charged dopant in GaAs. In 5, a longer line changed it by 0.016 eV (1%) on average. In 29 random cases, two searches from different seeds, one twice as wide and neither with exchanges of atoms, gave main values within 0.05 eV in 25. For a vacancy and an interstitial in SiC they differed by 0.6 and 0.7 eV (19 and 66%). In 6 cases the energy at some charge differed by over 0.1 eV, so the other charges and the levels are less sure. On 67 bindings in 14 semiconductors, r²SCAN in VASP differed by 0.024 eV (2%) on average, and at most by 0.18 eV (43%), for Cu in InP. That leaves out five in which VASP ended in another spin state, and those in which it gave no value. In 58 tests of r²SCAN, PBEsol and RPBE on small cells, these settings gave forces within 0.5% of those at 600 eV with the default cores.", "charge": {"at_the_core": 1, "in_the_perfect_crystal": 0}, "binding_energy_eV": {"r²SCAN": 2.76, "HSE06": 2.84, "dielectric-dependent r²SCAN hybrid": 2.85}, "agreement": "All find attraction. They span 0.09 eV, or 3% of their mean size.", "by_charge": {"+3": {"r²SCAN at the core": "not calculated", "r²SCAN in the perfect crystal": "4 Si at 2.42–2.43 Å, 0.0 μB"}, "+2": {"r²SCAN at the core": "not calculated", "r²SCAN in the perfect crystal": "4 Si at 2.42 Å, 1.0 μB"}, "+1": {"r²SCAN at the core": "4 Si at 2.37–2.42 Å, 0.0 μB", "r²SCAN in the perfect crystal": "3 Si at 2.22–2.35 Å, 0.0 μB", "binding_eV": {"r²SCAN": 3.01, "HSE06": 3.02}}, "0": {"r²SCAN at the core": "4 Si at 2.34–2.81 Å, 1.0 μB", "r²SCAN in the perfect crystal": "4 Si at 2.27–2.81 Å, 1.0 μB", "binding_eV": {"r²SCAN": 2.72, "HSE06": 2.64}}, "−1": {"r²SCAN at the core": "4 Si at 2.33–2.89 Å, 0.0 μB", "r²SCAN in the perfect crystal": "4 Si at 2.26–2.62 Å, 0.0 μB", "binding_eV": {"r²SCAN": 2.89, "HSE06": 2.88}}}, "charge_levels": {"about": "Transitions between the charges that count, in eV above the perfect crystal's valence edge, so with no shallow, hydrogen-like ones. HSE06 has only the charges that r²SCAN makes stable, or nearly so, in or near its gap, at the core or in the crystal. The core's are given only within the window in which the clean core stays neutral, as judged by the clean array's bands and by opening a bond to trap two carriers.", "r²SCAN": {"crystal's_gap": 0.77, "in_the_perfect_crystal": {"+3/0": 0.16, "0/−1": 0.51}, "window": [0.15, 0.54], "at_the_core": {"+1/−1": 0.38}, "binding_eV_with_the_Fermi_level_at_the_window's_ends": [2.98, 2.89]}, "HSE06": {"crystal's_gap": 1.15, "in_the_perfect_crystal": {"+3/+1": 0.35, "+1/0": 0.4, "0/−1": 0.81}, "window": [0.17, 0.92], "at_the_core": {"+1/−1": 0.67}, "binding_eV_with_the_Fermi_level_at_the_window's_ends": [2.66, 2.88]}}, "by_place": {"about": "r²SCAN's binding at each unlike place that it relaxed, with the charge −1 there and in the perfect crystal.", "columns": ["x from the core's middle (Å)", "y", "the clean site's volume (% over the crystal's)", "nearest atoms", "binding (eV)"], "rows": [[1.6, -1.6, 3.7, "4 Si at 2.33–2.89 Å", 2.89], [2.2, 1.4, 5.0, "5 Si at 2.28–2.84 Å", 2.68], [1.8, 1.3, 2.8, "3 Si at 2.27–2.59 Å", 2.57], [2.3, 1.3, 4.4, "4 Si at 2.26–2.81 Å", 2.56], [2.6, 3.1, 5.3, "4 Si at 2.39–2.46 Å", 1.34]]}, "structures_in_r²SCAN": {"about": "Of the main states. Atoms are given in Å from the guest, with z along the line, and at the core y normal to {111}. The crystal's nearest neighbours are 2.36 Å apart. An interstitial's clean site is the six nearest atoms of the clean cell. A Löwdin charge depends on its basis, and suits only a comparison of the two places.", "clean_core": {"period_ang": 3.85, "in_7.70_ang_of_line": {"rings_of_3_4_5_or_7_atoms": {"5": 4, "7": 6}, "atoms_without_their_four_usual_neighbours": {}}, "shortest_and_longest_bonds_ang": {"Si–Si": [2.26, 2.56]}, "least_and_greatest_bond_angle_deg": [85, 134]}, "at_the_core": {"ang_from_the_core's_middle": 1.7, "side": "away from the extra half-plane (stretched)", "clean_site's_Voronoi_volume_percent_over_the_crystal's": 3.0, "electron's_potential_energy_at_the_clean_site_over_the_far_atoms'_eV": -0.18, "nearest_atoms": "4 Si at 2.37–2.42 Å", "host_atoms_that_moved_over_0.3_bonds": 1, "Lowdin_charge_e": -0.02, "moment_added_to_the_cell_muB": 0.0, "charge_correction_eV": 0.06, "atoms": ["As 0.00 0.00 0.00", "Si 1.44 -1.88 -0.09", "Si -1.28 -1.54 1.34", "Si 1.23 2.04 0.34", "Si -1.91 0.17 -1.48", "Si 0.39 2.79 -1.72", "Si 0.45 -2.50 -2.15", "Si 0.66 -2.55 2.05", "Si -1.91 2.46 -1.54", "Si -2.04 -0.04 2.91", "Si 0.37 2.76 2.39", "Si -1.47 -1.42 -3.09", "Si -1.89 2.25 2.45", "Si 1.40 1.46 -3.55"]}, "in_the_perfect_crystal": {"nearest_atoms": "4 Si at 2.27–2.81 Å", "host_atoms_that_moved_over_0.3_bonds": 1, "Lowdin_charge_e": -0.05, "moment_added_to_the_cell_muB": 1.0, "guest's_Hirshfeld_moment_muB": 0.35, "relaxation_volume_from_the_cell's_pressure_ang3": 19.8, "atoms": ["As 0.00 0.00 0.00", "Si -2.00 -0.03 1.07", "Si 1.68 1.19 0.96", "Si 2.49 0.24 -1.06", "Si -1.30 -2.30 0.98", "Si -2.46 0.97 -1.02", "Si -0.03 -2.91 -0.94", "Si -1.13 0.20 -2.85", "Si 2.23 -2.13 -0.97", "Si 1.13 0.98 -2.87", "Si 2.31 0.20 2.95", "Si 1.16 3.44 0.97", "Si -1.14 -2.15 -2.88", "Si -2.37 1.04 3.05", "Si -0.05 -2.92 2.89", "Si -2.26 3.32 -0.94", "Si 2.19 -2.15 2.86", "Si -0.02 4.10 -0.97"]}}, "run_times": ["r²SCAN relaxation of the host alone in the dipole's cell, with a search for lower electronic states, in our DFT code (616 atoms): 462 s on 32 vCPUs (AMD EPYC).", "a search of a defect's sites and shapes, with the learned potential PET-MAD, 2 runs (576 to 616 atoms): 301 to 562 s each on 16 vCPUs (AMD EPYC, Intel Xeon).", "r²SCAN relaxation of the defect in the dipole's cell, with a search for lower electronic states, in our DFT code, 21 runs (617 atoms): 31 to 94 s each on one H100.", "relaxations with a learned potential, and not DFT, 17 runs (577 to 617 atoms): 6 to 16 s each on one shared H100.", "r²SCAN relaxation of the host after the guest has left, in the dipole's cell, with a search for lower electronic states, in our DFT code, 5 runs (616 atoms): 30 to 33 s each on one H100.", "HSE06 single point of the defect in the dipole's cell, with a search for lower electronic states, in our DFT code, 3 runs (617 atoms): 59 to 61 s each on one H100.", "HSE06 single point of the host alone in the dipole's cell, with a search for lower electronic states, in our DFT code (616 atoms): 51 s on one H200.", "r²SCAN relaxation of carriers that the clean core traps, in the dipole's cell, with a search for lower electronic states, in our DFT code, 2 runs (616 atoms): 401 to 707 s each on 32 vCPUs (AMD EPYC).", "dielectric-dependent r²SCAN hybrid single point of the defect in the dipole's cell, with a search for lower electronic states, in our DFT code (617 atoms): 76 s on one H100.", "dielectric-dependent r²SCAN hybrid single point of the host alone in the dipole's cell, with a search for lower electronic states, in our DFT code (616 atoms): 67 s on one H200.", "r²SCAN relaxation of the host alone in the perfect supercell, with a search for lower electronic states, in our DFT code (576 atoms): 321 s on 32 vCPUs (AMD EPYC).", "r²SCAN relaxation of the defect in the perfect supercell, with a search for lower electronic states, in our DFT code, 28 runs (577 atoms): 28 to 72 s each on one H100.", "HSE06 single point of the defect in the perfect supercell, with a search for lower electronic states, in our DFT code, 5 runs (577 atoms): 53 to 56 s each on one H100.", "HSE06 single point of the host alone in the perfect supercell, with a search for lower electronic states, in our DFT code (576 atoms): 47 s on one H100.", "dielectric-dependent r²SCAN hybrid single point of the defect in the perfect supercell, with a search for lower electronic states, in our DFT code (577 atoms): 75 s on one H100.", "dielectric-dependent r²SCAN hybrid single point of the host alone in the perfect supercell, with a search for lower electronic states, in our DFT code (576 atoms): 56 s on one H200."]}